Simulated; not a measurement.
{"formula": "LaCuNb2O7Cl", "space_group": "P4/mmm", "property": "refractive index and optical absorption", "method": {"name": "r²SCAN by independent particles, moved to HSE06's gap, without excitons, local fields, phonons or spin–orbit coupling", "program": "dft", "known_error": "We have no test on magnets, and in our tests on 54 other crystals with direct gaps over 1.2 eV, it missed the refractive index measured below the gap by 3% on average."}, "notes": ["The onsets share the error of HSE06's gap. In our tests on nine magnetic oxides of copper, HSE06's gap was always wider than the measured one, by 1.4 eV on average.", "The remaining notes are on the crystal's structure and ground state.", "A real form can lie above another if it is made at high pressure or temperature. DFT can also misrank two forms, as r²SCAN puts rutile above anatase, and hcp Co above bcc.", "r²SCAN can choose the wrong magnetic order, or give one to a crystal that really has none."], "caution": "Some of these results are doubtful; see the notes after them.", "structure": {"cell": {"a": 3.866, "c": 11.746}, "sites": [["La", "1a", 0, 0, 0], ["Cu", "1d", 0.5, 0.5, 0.5], ["Nb", "2h", 0.5, 0.5, 0.1937], ["O", "1c", 0.5, 0.5, 0], ["O", "2h", 0.5, 0.5, 0.345], ["O", "4i", 0, 0.5, 0.1561], ["Cl", "1b", 0, 0, 0.5]], "relaxed_in": "r²SCAN", "starting_structure": "a calculated one from the Materials Project"}, "values": {"refractive_index_at_long_wavelengths": 2.18, "electronic_permittivity": 4.75, "refractive_index_at_589_nm": 2.32, "refractive_index_at_589_nm_by_polarisation": {"across c": 2.33, "along c": 2.29}, "birefringence_at_long_wavelengths": 0.017, "birefringence_at_589_nm": 0.05, "abbe_number": null, "onset_of_direct_absorption_at_1_per_μm_eV": 2.59, "onset_above_band_gap_eV": 0.07, "onset_of_direct_absorption_at_10_per_μm_eV": 2.83, "direct_absorption_at_589_nm_per_μm": 0, "efficiency_of_an_ideal_solar_cell_0.5_μm_thick_by_direct_absorption_percent": 10.3}, "ground_state": {"method": "r²SCAN", "program": "dft", "energy_above_hull_meV_per_atom": 47, "magnetic_order": "antiferromagnetic"}, "notes_on_the_results": {"notes": ["Every transition is moved up by 1.62 eV, which makes the least direct gap 2.52 eV, as in HSE06. That is also its band gap.", "The transition across r²SCAN's least direct gap is forbidden or nearly so: its Kane energy 2|p|²/m is under 0.01 eV. The first transition at that point whose mean Kane energy is 1 eV or more lies 2.73 eV higher.", "Some polarisation reaches 1 per μm at 2.57 eV, and at 2.80 eV all of them do, a spread of 0.23 eV. By axis, it is first reached at 2.57 eV across c and 2.80 eV along c.", "Up to 10 eV, the mean ε₂, smoothed by 0.1 eV, has peaks of 1.8 at 2.9 eV, 3.9 at 3.3 eV, 6.5 at 6.9 eV and 4.7 at 9.0 eV.", "The mean index rises by 0.2291 from 656 to 486 nm, for an Abbe number of 5.8, which doesn't count, since the crystal absorbs at or near those wavelengths.", "Sunlight (AM1.5G) offers 6.0 mA/cm² above the band gap of 2.52 eV, of which a film 500 nm thick on a mirror, with no reflection at its front, absorbs 5.1. With only the radiative loss of a perfect absorber with that gap, a film's efficiency would be 10.3%. That is as uncertain as the absorption near the edge.", "The shift exceeds the gap that it corrects, so the strength of the absorption near the edge is uncertain. Where that absorption is strong, the index is uncertain too, even at long wavelengths. In a magnet one shift for all transitions is crude, and those within an ion's own shell, which colour many such crystals, are missing. r²SCAN misplaces the f levels of La, so the transitions from or to them are unreliable.", "The order of its spins splits polarisations that the given structure makes alike, so the spread of the onsets is unsure, and the birefringence may owe something to that order.", "The remaining notes are on the crystal's structure and ground state.", "Another structure of this formula, one from the Materials Project in space group Pbam, lies 17 meV per atom below the crystal.", "Without a U, the gap in r²SCAN of a compound with moments on an open d shell can be several times too narrow."]}, "run_times": {"this_property": ["HSE06 single point with band energies (24 atoms, 18 k-points, bands at 7 k-points, spin-polarised): 42 s on 16 vCPUs (AMD EPYC).", "r²SCAN single point with independent-particle optics (24 atoms, 400 k-points, 200-point k-mesh for the optics, 224 bands, k·p interpolation between the k-points, spin-polarised): 3.0 min on 16 vCPUs (AMD EPYC).", "r²SCAN single point with independent-particle optics (24 atoms, 400 k-points, 1 k-point for the optics, 76 empty bands, spin-polarised): 66 s on 16 vCPUs (AMD EPYC).", "Together these used 77 vCPU-minutes."]}}